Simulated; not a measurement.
{"subject": "Diffusion of Ag in place of Ni, with one Ni vacancy, along the (011) twin boundary of NiSi (MnP type)", "series": ["Vacancies, alone or with a guest, diffusing along the (011) twin boundary of NiSi (MnP type), in which the moving element changes", "Diffusion of Ag in place of Ni, with one Ni vacancy, along grain boundaries of NiSi (MnP type), in which the boundary changes"], "method": "Plane-wave PAW r²SCAN, at a cutoff of 480 eV, with no spin–orbit coupling, zero-point energy, tunnelling or entropy. The periodic cell has 160 sites and one defect, 8.3 Å from its images. Its size is fixed, as are the atoms at its second boundary, 14.4 Å away. The perfect crystal's cell has 96 sites, and meshes that are about as dense. A learned potential proposed the defect's forms and the hops between them, some of several atoms at once, within about 4.5 Å of the boundary. An optimiser of ours then relaxed on r²SCAN's forces the forms that might be lowest, and the forms and saddles of the lowest routes, aiming at 0.03 eV/Å, on 6 k-points and with a Gaussian smearing of 0.25 eV. Those runs had no spin. It passed by those of the host's hops that the potential, corrected by the case's DFT results, put about 0.3 eV or more under their route's top. For some lesser hop it found only a path that stays under the route's top, and no saddle. Hops in which atoms pass from site to site in a ring round the cell, or that take an antisite about half its width from the rest of the defect, were left out. Each relaxed hop was traced from end to end, in steps that move no atom by more than about 1 Å, so a short one may have no points but its ends and its top. No frequencies were calculated. Each energy is a single point on 31 k-points, with a search for lower electronic states, extrapolated from a smearing of 0.15 eV. There the program solves a few k-points and interpolates to the rest, and the search's trials take a coarser mesh. The other methods are such single points on r²SCAN's deciding structures, on 31 k-points, scaled to their own volume of NiSi: PBEsol (360 eV, lengths × 0.9978) and RPBE (360 eV, lengths × 1.0162). Lengths, charges and moments are r²SCAN's. A route is a chain of hops that carries Ag on without end, at least partly along the named direction, and its migration barrier is its highest point over that defect's lowest form. A guest and its vacancy or extra atom travel together, within about half the cell's width, so routes on which they part are left out. Of the host's atoms only Ni was sent from site to site, so forms and routes with antisites weren't sought, though any that turned up count. They could raise or lower the barrier. Each migration barrier counts from the lowest state in its own cell, so where the boundary binds the mover it can have a higher one than the crystal and still carry more.", "known_errors": "In random cases without a gap, a second search, twice as hard and on another potential, changed the easiest direction's value by 0.03 eV on average (2% of the mean value), and by over 0.1 eV in 4 of 32, and the other direction's by 0.02 eV on average (1% of the mean value), and by over 0.1 eV in 3 of 32. In tests, mostly of metals' grain boundaries, a new search in a cell of about twice the area changed the easiest direction's value by 0.15 eV on average (8% of the mean value), and by over 0.1 eV in 7 of 12, and the other direction's by 0.13 eV on average (6% of the mean value), and by over 0.1 eV in 3 of 11. One ordered boundary or interface at 0 K isn't a real one, which is more disordered and has many routes. ", "lab_check": "Too few measurements could be compared to pass or fail our migration barriers in conducting compounds. The mean error of r²SCAN was 1.56 eV for 3 loosely measured activation energies of guests in films of TiN (205% of their size, with all of ours too high). Such measurements disagree widely, and a film may have open gaps between its grains.", "clean_boundary": {"method": "r²SCAN", "crystal": "MnP type", "disorientation_deg": 62.13, "energy_J_m2": 0.279, "excess_volume_A": 0.04, "work_of_separation_J_m2": 3.16, "roomiest_hole_radius_A": 1.95, "roomiest_hole_radius_in_the_bulk_A": 1.93, "repeat_in_coincidence_cells": 1, "found_by": "A search of 854 trials on interatomic potentials, ranked by the learned PET-MAD, varied the grains' slide, the boundary's number of atoms and its repeat, at the crystal's composition. r²SCAN relaxed the lowest candidates, and this is the lowest of those that ended soundly, or the simplest that ties with it."}, "in_the_perfect_crystal": [{"defect": "Ag in place of Ni, with one Ni vacancy", "searched": {"PET-MAD": {"starts": 44, "forms": 32, "paths": 129}, "r²SCAN": {"forms": 14, "paths": 5, "further_tops_looked_at": 9}}, "forms": [{"form": "A", "Ag": {"neighbours_A": {"Si": [2.42, 2.48, 2.49, 2.55, 2.58, 2.59], "Ni": [2.64, 2.67, 2.68, 2.79]}, "next_atom_beyond_those_A": 3.17, "Voronoi_volume_A3": 13.6, "from_the_nearest_Ni_site_A": 0.11, "Bader_charge_e": -0.4}, "emptiest_Ni_site_before_it_was_emptied": {"neighbours_A": {"Si": [2.26, 2.31, 2.31, 2.36, 2.39, 2.39], "Ni": [2.64, 2.64, 2.69, 2.69]}, "next_atom_beyond_those_A": 3.34, "Voronoi_volume_A3": 11.5}, "nearest_atom_to_that_site_now_A": 1.83, "Ag_to_that_A": 4.11, "over_the_lowest_form_eV": {"r²SCAN": 0.0}}, {"form": "B", "Ag": {"neighbours_A": {"Si": [2.4, 2.48, 2.51, 2.51, 2.53, 2.61], "Ni": [2.66, 2.66, 2.7, 2.73]}, "next_atom_beyond_those_A": 3.26, "Voronoi_volume_A3": 13.4, "from_the_nearest_Ni_site_A": 0.04, "Bader_charge_e": -0.4}, "emptiest_Ni_site_before_it_was_emptied": {"neighbours_A": {"Si": [2.26, 2.31, 2.31, 2.36, 2.39, 2.39], "Ni": [2.64, 2.64, 2.69, 2.69]}, "next_atom_beyond_those_A": 3.34, "Voronoi_volume_A3": 11.5}, "nearest_atom_to_that_site_now_A": 2.05, "Ag_to_that_A": 3.85, "over_the_lowest_form_eV": {"r²SCAN": 0.06}}, {"form": "C", "Ag": {"neighbours_A": {"Si": [2.46, 2.47, 2.49, 2.53, 2.54, 2.62], "Ni": [2.65, 2.67, 2.69, 2.72]}, "next_atom_beyond_those_A": 3.31, "Voronoi_volume_A3": 13.5, "from_the_nearest_Ni_site_A": 0.11, "Bader_charge_e": -0.42}, "emptiest_Ni_site_before_it_was_emptied": {"neighbours_A": {"Si": [2.26, 2.31, 2.31, 2.36, 2.39, 2.39], "Ni": [2.64, 2.64, 2.69, 2.69]}, "next_atom_beyond_those_A": 3.34, "Voronoi_volume_A3": 11.5}, "nearest_atom_to_that_site_now_A": 1.89, "Ag_to_that_A": 4.08, "over_the_lowest_form_eV": {"r²SCAN": 0.08}}, {"form": "D", "Ag": {"neighbours_A": {"Si": [2.42, 2.45, 2.48, 2.51, 2.54, 2.59], "Ni": [2.66, 2.67, 2.68]}, "next_atom_beyond_those_A": 3.27, "Voronoi_volume_A3": 13.9, "from_the_nearest_Ni_site_A": 0.09, "Bader_charge_e": -0.46}, "emptiest_Ni_site_before_it_was_emptied": {"neighbours_A": {"Si": [2.26, 2.31, 2.31, 2.36, 2.39, 2.39], "Ni": [2.64, 2.64, 2.69, 2.69]}, "next_atom_beyond_those_A": 3.34, "Voronoi_volume_A3": 11.5}, "nearest_atom_to_that_site_now_A": 2.19, "Ag_to_that_A": 2.6, "over_the_lowest_form_eV": {"r²SCAN": 0.12}}, {"form": "E", "Ag": {"neighbours_A": {"Si": [2.44, 2.49, 2.49, 2.54, 2.55, 2.72], "Ni": [2.72, 2.75, 2.93]}, "next_atom_beyond_those_A": 3.09, "Voronoi_volume_A3": 15.1, "from_the_nearest_Ni_site_A": 0.28, "Bader_charge_e": -0.34}, "emptiest_Ni_site_before_it_was_emptied": {"neighbours_A": {"Si": [2.26, 2.31, 2.31, 2.36, 2.39, 2.39], "Ni": [2.64, 2.64, 2.69, 2.69]}, "next_atom_beyond_those_A": 3.34, "Voronoi_volume_A3": 11.5}, "nearest_atom_to_that_site_now_A": 2.1, "Ag_to_that_A": 2.48, "host_atoms_well_off_their_sites": 1, "over_the_lowest_form_eV": {"r²SCAN": 2.14}}], "main_hops": [{"hop": 1, "between_forms": ["D", "D"], "atoms_that_move_A": [["Ag", 2.5]], "Ag_at_the_top": {"neighbours_A": {"Si": [2.32, 2.32]}, "next_atom_beyond_those_A": 2.61, "Voronoi_volume_A3": 15.6, "Bader_charge_e": -0.27}, "top_over_its_two_ends_eV": {"r²SCAN": [1.12, 1.12]}, "top_over_the_lowest_form_eV": {"r²SCAN": 1.24}}, {"hop": 2, "between_forms": ["D", "E"], "atoms_that_move_A": [["Ni", 2.04]], "Ni_at_the_top": {"neighbours_A": {"Si": [2.07, 2.15, 2.16]}, "next_atom_beyond_those_A": 2.45, "Voronoi_volume_A3": 12.8, "Bader_charge_e": -0.82}, "top_over_its_two_ends_eV": {"r²SCAN": [2.45, 0.43]}, "top_over_the_lowest_form_eV": {"r²SCAN": 2.57}}], "lowest_route_in_any_direction": {"hops_in_a_repeat": 6, "repeat_A": 3.35, "highest_hop": 2, "migration_barrier_eV": {"r²SCAN": 2.57, "PBEsol": 2.59, "RPBE": 2.29}}}], "at_the_boundary": [{"defect": "Ag in place of Ni, with one Ni vacancy", "searched": {"PET-MAD": {"starts": 83, "forms": 175, "paths": 494}, "r²SCAN": {"forms": 28, "paths": 16, "further_tops_looked_at": 15}}, "forms": [{"form": "A", "Ag": {"height_A": 0.05, "neighbours_A": {"Si": [2.46, 2.48, 2.48, 2.48, 2.7, 2.77], "Ni": [2.62, 2.65, 2.66, 2.88, 2.96]}, "next_atom_beyond_those_A": 3.45, "Voronoi_volume_A3": 13.8, "from_the_nearest_Ni_site_A": 0.06, "Bader_charge_e": -0.33}, "emptiest_Ni_site_before_it_was_emptied": {"height_A": 2.69, "neighbours_A": {"Si": [2.22, 2.3, 2.33, 2.36, 2.38, 2.38], "Ni": [2.62, 2.66, 2.73]}, "next_atom_beyond_those_A": 2.91, "Voronoi_volume_A3": 11.6}, "nearest_atom_to_that_site_now_A": 2.02, "Ag_to_that_A": 4.3, "over_the_lowest_form_eV": {"r²SCAN": 0.0}}, {"form": "B", "Ag": {"height_A": 0.0, "neighbours_A": {"Si": [2.47, 2.47, 2.51, 2.51, 2.66, 2.67], "Ni": [2.65, 2.65, 2.66, 2.92, 2.93]}, "next_atom_beyond_those_A": 3.41, "Voronoi_volume_A3": 13.8, "from_the_nearest_Ni_site_A": 0.02, "Bader_charge_e": -0.3}, "emptiest_Ni_site_before_it_was_emptied": {"height_A": 0.0, "neighbours_A": {"Si": [2.24, 2.24, 2.31, 2.31, 2.36, 2.36], "Ni": [2.6, 2.64, 2.64]}, "next_atom_beyond_those_A": 3.07, "Voronoi_volume_A3": 11.2}, "nearest_atom_to_that_site_now_A": 2.06, "Ag_to_that_A": 3.88, "over_the_lowest_form_eV": {"r²SCAN": 0.01}}, {"form": "C", "Ag": {"height_A": 2.68, "neighbours_A": {"Si": [2.39, 2.41, 2.47, 2.48, 2.56, 2.6], "Ni": [2.72, 2.78, 2.81]}, "next_atom_beyond_those_A": 3.32, "Voronoi_volume_A3": 14.1, "from_the_nearest_Ni_site_A": 0.57, "Bader_charge_e": -0.55}, "emptiest_Ni_site_before_it_was_emptied": {"height_A": 3.07, "neighbours_A": {"Si": [2.26, 2.29, 2.33, 2.34, 2.38, 2.38], "Ni": [2.62, 2.66, 2.7, 2.73]}, "next_atom_beyond_those_A": 3.32, "Voronoi_volume_A3": 11.5}, "nearest_atom_to_that_site_now_A": 1.67, "Ag_to_that_A": 2.52, "over_the_lowest_form_eV": {"r²SCAN": 0.55}}, {"form": "D", "Ag": {"height_A": 3.04, "neighbours_A": {"Si": [2.39, 2.42, 2.47, 2.49, 2.56, 2.59], "Ni": [2.71, 2.77, 2.81]}, "next_atom_beyond_those_A": 3.35, "Voronoi_volume_A3": 14.1, "from_the_nearest_Ni_site_A": 0.07, "Bader_charge_e": -0.56}, "emptiest_Ni_site_before_it_was_emptied": {"height_A": 2.69, "neighbours_A": {"Si": [2.22, 2.3, 2.33, 2.36, 2.38, 2.38], "Ni": [2.62, 2.66, 2.73]}, "next_atom_beyond_those_A": 2.91, "Voronoi_volume_A3": 11.6}, "nearest_atom_to_that_site_now_A": 2.01, "Ag_to_that_A": 2.56, "over_the_lowest_form_eV": {"r²SCAN": 0.58}}, {"form": "E", "Ag": {"height_A": 2.66, "neighbours_A": {"Si": [2.41, 2.43, 2.45, 2.5, 2.52, 2.61], "Ni": [2.66, 2.68, 2.71]}, "next_atom_beyond_those_A": 3.31, "Voronoi_volume_A3": 13.8, "from_the_nearest_Ni_site_A": 0.64, "Bader_charge_e": -0.5}, "emptiest_Ni_site_before_it_was_emptied": {"height_A": 3.07, "neighbours_A": {"Si": [2.26, 2.29, 2.33, 2.34, 2.38, 2.38], "Ni": [2.62, 2.66, 2.7, 2.73]}, "next_atom_beyond_those_A": 3.32, "Voronoi_volume_A3": 11.5}, "nearest_atom_to_that_site_now_A": 1.7, "Ag_to_that_A": 3.19, "over_the_lowest_form_eV": {"r²SCAN": 0.64}}, {"form": "F", "Ag": {"height_A": 3.05, "neighbours_A": {"Si": [2.43, 2.43, 2.45, 2.49, 2.49, 2.54], "Ni": [2.68, 2.77, 2.79]}, "next_atom_beyond_those_A": 3.3, "Voronoi_volume_A3": 13.6, "from_the_nearest_Ni_site_A": 0.08, "Bader_charge_e": -0.59}, "emptiest_Ni_site_before_it_was_emptied": {"height_A": 2.69, "neighbours_A": {"Si": [2.22, 2.3, 2.33, 2.36, 2.38, 2.38], "Ni": [2.62, 2.66, 2.73]}, "next_atom_beyond_those_A": 2.91, "Voronoi_volume_A3": 11.6}, "nearest_atom_to_that_site_now_A": 2.09, "Ag_to_that_A": 2.59, "over_the_lowest_form_eV": {"r²SCAN": 0.76}}, {"form": "G", "Ag": {"height_A": 3.08, "neighbours_A": {"Si": [2.36, 2.49, 2.5, 2.5, 2.5, 2.55], "Ni": [2.65, 2.69, 2.84, 3.01]}, "next_atom_beyond_those_A": 3.41, "Voronoi_volume_A3": 13.8, "from_the_nearest_Ni_site_A": 0.57, "Bader_charge_e": -0.49}, "emptiest_Ni_site_before_it_was_emptied": {"height_A": 2.69, "neighbours_A": {"Si": [2.22, 2.3, 2.33, 2.36, 2.38, 2.38], "Ni": [2.62, 2.66, 2.73]}, "next_atom_beyond_those_A": 2.91, "Voronoi_volume_A3": 11.6}, "nearest_atom_to_that_site_now_A": 1.74, "Ag_to_that_A": 3.26, "over_the_lowest_form_eV": {"r²SCAN": 0.83}}, {"form": "H", "Ag": {"height_A": 2.66, "neighbours_A": {"Si": [2.36, 2.43, 2.48, 2.53, 2.54, 2.55], "Ni": [2.68, 2.78, 2.96, 3.03]}, "next_atom_beyond_those_A": 3.41, "Voronoi_volume_A3": 13.9, "from_the_nearest_Ni_site_A": 0.06, "Bader_charge_e": -0.56}, "emptiest_Ni_site_before_it_was_emptied": {"height_A": 3.07, "neighbours_A": {"Si": [2.26, 2.29, 2.33, 2.34, 2.38, 2.38], "Ni": [2.62, 2.66, 2.7, 2.73]}, "next_atom_beyond_those_A": 3.32, "Voronoi_volume_A3": 11.5}, "nearest_atom_to_that_site_now_A": 2.06, "Ag_to_that_A": 2.62, "over_the_lowest_form_eV": {"r²SCAN": 0.84}}, {"form": "I", "Ag": {"height_A": 3.03, "neighbours_A": {"Si": [2.39, 2.52, 2.57, 2.57, 2.61, 2.73], "Ni": [2.62, 2.7, 2.76, 2.87]}, "next_atom_beyond_those_A": 3.34, "Voronoi_volume_A3": 14.5, "from_the_nearest_Ni_site_A": 0.06, "Bader_charge_e": -0.33}, "emptiest_Ni_site_before_it_was_emptied": {"height_A": 3.07, "neighbours_A": {"Si": [2.26, 2.29, 2.33, 2.34, 2.38, 2.38], "Ni": [2.62, 2.66, 2.7, 2.73]}, "next_atom_beyond_those_A": 3.32, "Voronoi_volume_A3": 11.5}, "nearest_atom_to_that_site_now_A": 1.99, "Ag_to_that_A": 4.13, "host_atoms_well_off_their_sites": 1, "over_the_lowest_form_eV": {"r²SCAN": 1.68}}, {"form": "J", "Ag": {"height_A": 2.65, "neighbours_A": {"Si": [2.37, 2.44, 2.48, 2.5, 2.59], "Ni": [2.75, 2.79, 2.84]}, "next_atom_beyond_those_A": 3.25, "Voronoi_volume_A3": 15.5, "from_the_nearest_Ni_site_A": 0.74, "Bader_charge_e": -0.42}, "emptiest_Ni_site_before_it_was_emptied": {"height_A": 3.07, "neighbours_A": {"Si": [2.26, 2.29, 2.33, 2.34, 2.38, 2.38], "Ni": [2.62, 2.66, 2.7, 2.73]}, "next_atom_beyond_those_A": 3.32, "Voronoi_volume_A3": 11.5}, "nearest_atom_to_that_site_now_A": 2.13, "Ag_to_that_A": 2.42, "host_atoms_well_off_their_sites": 2, "over_the_lowest_form_eV": {"r²SCAN": 2.0}}], "main_hops": [{"hop": 1, "between_forms": ["H", "F"], "atoms_that_move_A": [["Ag", 2.55]], "Ag_at_the_top": {"height_A": 2.5, "neighbours_A": {"Si": [2.43, 2.45, 2.47, 2.58, 3.0, 3.08], "Ni": [2.71, 3.06, 3.08]}, "next_atom_beyond_those_A": 3.44, "Voronoi_volume_A3": 16.8, "Bader_charge_e": -0.27}, "top_over_its_two_ends_eV": {"r²SCAN": [1.09, 1.18]}, "top_over_the_lowest_form_eV": {"r²SCAN": 1.93}}, {"hop": 2, "between_forms": ["E", "G"], "atoms_that_move_A": [["Ag", 2.63]], "Ag_at_the_top": {"height_A": 3.04, "neighbours_A": {"Si": [2.29, 2.33]}, "next_atom_beyond_those_A": 2.6, "Voronoi_volume_A3": 15.3, "Bader_charge_e": -0.31}, "top_over_its_two_ends_eV": {"r²SCAN": [1.34, 1.15]}, "top_over_the_lowest_form_eV": {"r²SCAN": 1.98}}, {"hop": 3, "between_forms": ["J", "one that isn't listed"], "atoms_that_move_A": [["Ni", 2.47]], "Ni_at_the_top": {"height_A": 2.84, "neighbours_A": {"Si": [2.16, 2.17]}, "next_atom_beyond_those_A": 2.43, "Voronoi_volume_A3": 13.0, "Bader_charge_e": -0.45}, "top_over_the_lowest_form_eV": {"r²SCAN": 2.29}}, {"hop": 4, "between_forms": ["C", "J"], "atoms_that_move_A": [["Ni", 2.12]], "Ni_at_the_top": {"height_A": 2.45, "neighbours_A": {"Si": [2.12, 2.18, 2.24, 2.47, 2.62, 2.68], "Ni": [2.38, 2.65]}, "next_atom_beyond_those_A": 2.86, "Voronoi_volume_A3": 12.4, "Bader_charge_e": -0.64}, "top_over_its_two_ends_eV": {"r²SCAN": [1.78, 0.33]}, "top_over_the_lowest_form_eV": {"r²SCAN": 2.32}}, {"hop": 5, "between_forms": ["one that isn't listed", "D"], "atoms_that_move_A": [["Ni", 2.09]], "Ni_at_the_top": {"height_A": 2.26, "neighbours_A": {"Si": [2.17, 2.19, 2.23, 2.44], "Ni": [2.39, 2.55], "Ag": [2.52]}, "next_atom_beyond_those_A": 2.93, "Voronoi_volume_A3": 12.4, "Bader_charge_e": -0.57}, "top_over_the_lowest_form_eV": {"r²SCAN": 2.33}}, {"hop": 6, "between_forms": ["I", "D"], "atoms_that_move_A": [["Ni", 2.11]], "Ni_at_the_top": {"height_A": 2.19, "neighbours_A": {"Si": [2.15, 2.17, 2.2]}, "next_atom_beyond_those_A": 2.51, "Voronoi_volume_A3": 12.8, "Bader_charge_e": -0.62}, "top_over_its_two_ends_eV": {"r²SCAN": [0.74, 1.83]}, "top_over_the_lowest_form_eV": {"r²SCAN": 2.41}}], "lowest_route_along_[100]": {"highest_hop": 5, "migration_barrier_eV": {"r²SCAN": 2.33, "PBEsol": 2.33, "RPBE": 2.15}}, "lowest_route_along_[01-1]": {"hops_in_a_repeat": 20, "repeat_A": {"[100]": 0.0, "[01-1]": 6.5}, "highest_hop": 6, "migration_barrier_eV": {"r²SCAN": 2.41, "PBEsol": 2.37, "RPBE": 2.13}}}], "result": {"in the perfect crystal": {"migration_barrier_eV": {"r²SCAN": 2.57, "PBEsol": 2.59, "RPBE": 2.29}}, "along [100]": {"migration_barrier_eV": {"r²SCAN": 2.33, "PBEsol": 2.33, "RPBE": 2.15}}, "along [01-1]": {"migration_barrier_eV": {"r²SCAN": 2.41, "PBEsol": 2.37, "RPBE": 2.13}}, "segregation_energy_eV_negative_if_bound": {"r²SCAN": -0.66, "PBEsol": -0.61, "RPBE": -0.59}, "easiest_top_over_the_lowest_state_in_the_perfect_crystal_eV": {"r²SCAN": 1.68, "PBEsol": 1.72, "RPBE": 1.54}, "easiest_direction_less_the_perfect_crystal_eV": {"r²SCAN": -0.23, "PBEsol": -0.27, "RPBE": -0.17}, "agreement": "The methods agree on the sign. In r²SCAN, PBEsol and RPBE the migration barrier is lower along the boundary. They span 0.10 eV, or 37% of the largest.", "with_the_segregation_energy_counted": {"about": "That difference plus the segregation energy is the change in the activation energy of the flux that this defect carries, while it's dilute and in equilibrium with the perfect crystal. A strongly bound one soon fills its sites, and then gains less. Another defect may carry more.", "easiest_direction_less_the_perfect_crystal_eV": {"r²SCAN": -0.89, "PBEsol": -0.87, "RPBE": -0.76}, "agreement": "The methods agree on the sign. In r²SCAN, PBEsol and RPBE that flux has a lower activation energy along the boundary. They span 0.13 eV, or 15% of the largest."}, "log10_rates": {"about": "The common logarithm of (kT/h) exp(−E/kT), per second, with that migration barrier as E. The prefactor is assumed, and entropies and correlation are left out, so it may be off by a few powers of ten. It's for a defect that is already there.", "at_100_C": {"easiest direction": {"r²SCAN": -18.6, "PBEsol": -18.6, "RPBE": -15.9, "spread": 2.7}, "perfect crystal": {"r²SCAN": -21.8, "PBEsol": -22.1, "RPBE": -18.0, "spread": 4.1}}, "at_400_C": {"easiest direction": {"r²SCAN": -4.3, "PBEsol": -4.3, "RPBE": -2.8, "spread": 1.5}, "perfect crystal": {"r²SCAN": -6.1, "PBEsol": -6.2, "RPBE": -4.0, "spread": 2.2}}}}, "structures": {"of": "Ag in place of Ni, with one Ni vacancy, at the boundary, relaxed in r²SCAN", "cell_A": [[5.111, 6.4961, 0.0], [-5.111, 6.4961, 0.0], [0.0, 0.0, 28.746]], "boundary_at_z_A": 14.37, "symbols": "Si Si Si Si Si Si Si Si Si Si Si Si Si Si Si Si Ni Ni Ni Ni Ni Ni Ni Ni Si Si Si Si Si Si Si Si Si Si Si Si Si Si Si Si Si Si Si Si Si Si Si Si Si Si Si Si Si Si Si Si Si Si Si Si Si Si Si Si Si Si Si Si Si Si Si Si Si Si Si Si Si Si Si Si Si Si Si Si Si Si Si Si Ni Ni Ni Ni Ni Ni Ni Ni Ni Ni Ni Ni Ni Ni Ni Ni Ni Ni Ni Ni Ni Ni Ni Ni Ni Ni Ni Ni Ni Ni Ni Ni Ni Ni Ni Ni Ni Ni Ni Ni Ni Ni Ni Ni Ni Ni Ni Ni Ni Ni Ni Ni Ni Ni Ni Ni Ni Ni Ni Ni Ni Ni Ni Ni Ni Ni Ni Ni Ni Ni Ag", "lowest_form_A": [[4.71, 0.76, 0.95], [0.4, 4.01, 0.95], [2.26, 5.54, 1.96], [2.85, 2.29, 1.96], [4.82, 2.29, 26.79], [0.29, 5.54, 26.79], [2.96, 0.76, 27.8], [2.15, 4.01, 27.8], [4.71, 7.26, 0.95], [0.4, 10.51, 0.95], [2.26, 12.04, 1.96], [2.85, 8.79, 1.96], [4.82, 8.79, 26.79], [0.29, 12.04, 26.79], [2.96, 7.26, 27.8], [2.15, 10.51, 27.8], [1.28, 5.98, 0.0], [3.83, 2.73, 0.0], [3.83, 5.33, 0.0], [1.28, 2.09, 0.0], [1.28, 12.48, 0.0], [3.83, 9.23, 0.0], [3.83, 11.83, 0.0], [1.28, 8.58, 0.0], [0.34, 5.6, 3.83], [4.76, 2.35, 3.84], [2.92, 3.99, 4.79], [2.18, 0.74, 4.79], [4.74, 4.06, 6.71], [0.35, 0.8, 6.71], [2.92, 5.7, 7.65], [2.21, 2.45, 7.67], [4.73, 5.78, 9.66], [0.38, 2.52, 9.55], [2.23, 4.17, 10.52], [2.9, 0.87, 10.51], [0.3, 4.16, 12.38], [4.8, 0.94, 12.39], [2.19, 5.77, 13.37], [3.05, 2.62, 13.32], [0.41, 5.77, 15.32], [4.71, 2.48, 15.33], [2.94, 0.95, 16.43], [2.24, 4.19, 16.36], [4.79, 0.89, 18.24], [0.36, 4.13, 18.24], [2.19, 2.5, 19.18], [2.92, 5.74, 19.18], [0.36, 2.43, 21.08], [4.75, 5.68, 21.08], [2.19, 0.8, 22.05], [2.93, 4.05, 22.05], [0.37, 0.74, 23.96], [4.74, 3.98, 23.96], [2.9, 2.34, 24.91], [2.21, 5.59, 24.91], [0.35, 12.09, 3.84], [4.76, 8.84, 3.84], [2.92, 10.49, 4.78], [2.18, 7.24, 4.78], [4.74, 10.56, 6.69], [0.36, 7.3, 6.69], [2.91, 12.19, 7.66], [2.19, 8.93, 7.66], [4.74, 12.23, 9.54], [0.38, 9.0, 9.57], [2.19, 10.62, 10.51], [2.86, 7.33, 10.52], [0.09, 10.78, 12.38], [4.67, 7.28, 12.2], [2.21, 12.11, 13.36], [2.97, 8.99, 13.38], [0.34, 12.14, 15.34], [4.64, 9.07, 15.38], [2.86, 7.42, 16.31], [2.28, 10.68, 16.28], [4.77, 7.37, 18.21], [0.38, 10.64, 18.23], [2.18, 8.98, 19.18], [2.92, 12.23, 19.17], [0.36, 8.92, 21.09], [4.75, 12.17, 21.09], [2.2, 7.3, 22.05], [2.92, 10.54, 22.05], [0.37, 7.23, 23.96], [4.74, 10.48, 23.96], [2.9, 8.84, 24.91], [2.21, 12.09, 24.91], [1.22, 0.96, 2.68], [3.89, 4.21, 2.69], [3.79, 0.42, 3.07], [1.32, 3.67, 3.07], [3.87, 5.94, 5.57], [1.24, 2.69, 5.6], [3.79, 2.11, 5.92], [1.31, 5.36, 5.91], [1.24, 4.39, 8.41], [3.88, 1.15, 8.44], [1.3, 0.55, 8.78], [3.8, 3.85, 8.82], [1.21, 6.04, 11.3], [3.88, 2.79, 11.23], [1.31, 2.24, 11.64], [3.85, 0.54, 14.37], [1.29, 3.82, 14.36], [3.79, 4.43, 14.44], [3.89, 5.49, 17.1], [1.23, 2.26, 17.09], [1.32, 6.07, 17.45], [3.81, 2.84, 17.47], [1.24, 0.54, 19.96], [3.88, 3.79, 19.97], [1.32, 4.38, 20.32], [3.8, 1.12, 20.31], [3.87, 2.1, 22.83], [1.24, 5.35, 22.83], [3.8, 5.94, 23.16], [1.32, 2.69, 23.16], [3.87, 0.41, 25.68], [1.24, 3.66, 25.68], [1.34, 0.96, 26.06], [3.78, 4.21, 26.06], [1.22, 7.46, 2.68], [3.89, 10.71, 2.68], [3.79, 6.91, 3.07], [1.32, 10.16, 3.07], [3.86, 12.44, 5.58], [1.24, 9.19, 5.59], [3.79, 8.61, 5.92], [1.31, 11.86, 5.92], [1.23, 10.88, 8.42], [3.86, 7.64, 8.44], [1.31, 7.04, 8.76], [3.79, 10.29, 8.76], [1.24, 12.54, 11.3], [3.86, 9.3, 11.25], [3.78, 11.99, 11.64], [1.32, 8.81, 11.71], [3.82, 7.04, 14.3], [1.25, 10.23, 14.31], [1.28, 7.67, 14.36], [3.87, 10.92, 14.35], [3.91, 11.99, 17.09], [1.24, 8.77, 17.06], [1.32, 12.56, 17.42], [3.79, 9.31, 17.48], [1.24, 7.04, 19.98], [3.87, 10.29, 19.97], [1.32, 10.87, 20.32], [3.8, 7.62, 20.3], [3.88, 8.6, 22.83], [1.24, 11.84, 22.83], [3.8, 12.43, 23.16], [1.32, 9.18, 23.17], [3.87, 6.91, 25.68], [1.24, 10.16, 25.68], [1.34, 7.46, 26.06], [3.78, 10.71, 26.06], [1.28, 1.2, 14.33]], "top_of_the_easiest_route_A": [[4.71, 0.76, 0.95], [0.4, 4.01, 0.95], [2.26, 5.54, 1.96], [2.85, 2.29, 1.96], [4.82, 2.29, 26.79], [0.29, 5.54, 26.79], [2.96, 0.76, 27.8], [2.15, 4.01, 27.8], [4.71, 7.26, 0.95], [0.4, 10.51, 0.95], [2.26, 12.04, 1.96], [2.85, 8.79, 1.96], [4.82, 8.79, 26.79], [0.29, 12.04, 26.79], [2.96, 7.26, 27.8], [2.15, 10.51, 27.8], [1.28, 5.98, 0.0], [3.83, 2.73, 0.0], [3.83, 5.33, 0.0], [1.28, 2.09, 0.0], [1.28, 12.48, 0.0], [3.83, 9.23, 0.0], [3.83, 11.83, 0.0], [1.28, 8.58, 0.0], [0.34, 5.58, 3.83], [4.77, 2.33, 3.84], [2.94, 3.95, 4.79], [2.2, 0.73, 4.77], [4.85, 4.0, 6.68], [0.38, 0.74, 6.64], [2.93, 5.53, 7.62], [2.18, 2.32, 7.67], [4.72, 5.58, 9.62], [0.39, 2.41, 9.59], [2.54, 4.17, 10.26], [2.41, 1.04, 10.57], [-0.41, 4.15, 12.58], [4.94, 1.2, 12.52], [2.23, 6.01, 13.57], [2.95, 2.7, 13.41], [0.37, 5.91, 15.34], [4.66, 2.64, 15.38], [2.84, 1.03, 16.36], [2.2, 4.28, 16.31], [4.74, 0.97, 18.24], [0.35, 4.23, 18.25], [2.17, 2.56, 19.21], [2.9, 5.8, 19.19], [0.35, 2.49, 21.1], [4.73, 5.74, 21.1], [2.18, 0.84, 22.06], [2.91, 4.09, 22.06], [0.36, 0.77, 23.97], [4.74, 4.02, 23.97], [2.9, 2.35, 24.91], [2.2, 5.6, 24.92], [0.34, 12.08, 3.8], [4.78, 8.83, 3.83], [2.93, 10.44, 4.77], [2.19, 7.18, 4.78], [4.73, 10.5, 6.65], [0.35, 7.25, 6.68], [2.86, 12.07, 7.65], [2.17, 8.83, 7.67], [4.55, 12.14, 9.51], [0.47, 8.79, 9.73], [2.63, 10.53, 10.65], [3.02, 7.07, 10.36], [-0.06, 10.73, 12.47], [5.32, 7.39, 12.42], [2.1, 12.36, 13.43], [2.93, 9.23, 13.58], [0.37, 12.4, 15.4], [4.77, 9.15, 15.39], [2.87, 7.54, 16.33], [2.18, 10.8, 16.42], [4.72, 7.47, 18.25], [0.32, 10.72, 18.25], [2.17, 9.06, 19.18], [2.91, 12.3, 19.2], [0.35, 8.99, 21.1], [4.74, 12.24, 21.1], [2.18, 7.33, 22.06], [2.91, 10.58, 22.06], [0.36, 7.26, 23.97], [4.73, 10.51, 23.97], [2.9, 8.85, 24.91], [2.2, 12.1, 24.91], [1.22, 0.96, 2.67], [3.89, 4.2, 2.68], [3.8, 0.41, 3.06], [1.32, 3.66, 3.07], [3.89, 5.89, 5.58], [1.25, 2.66, 5.59], [3.8, 2.08, 5.93], [1.31, 5.3, 5.91], [1.21, 4.27, 8.39], [3.86, 1.03, 8.45], [1.28, 0.43, 8.73], [3.93, 3.59, 8.68], [3.85, 2.66, 11.24], [1.95, 7.95, 12.11], [1.32, 2.87, 11.77], [3.76, 0.69, 14.34], [1.25, 4.01, 14.22], [1.29, 1.34, 14.49], [3.82, 4.6, 14.49], [3.85, 5.6, 17.1], [1.21, 2.35, 17.13], [1.3, 6.16, 17.45], [3.76, 2.91, 17.47], [1.22, 0.61, 19.99], [3.86, 3.86, 19.98], [1.3, 4.44, 20.33], [3.78, 1.19, 20.32], [3.87, 2.14, 22.84], [1.23, 5.38, 22.84], [3.79, 5.97, 23.18], [1.31, 2.72, 23.18], [3.87, 0.42, 25.68], [1.24, 3.67, 25.68], [1.34, 0.97, 26.07], [3.77, 4.22, 26.07], [1.22, 7.45, 2.68], [3.9, 10.7, 2.67], [3.79, 6.91, 3.06], [1.32, 10.15, 3.06], [3.86, 12.4, 5.58], [1.26, 9.13, 5.56], [3.8, 8.55, 5.89], [1.34, 11.8, 5.85], [1.3, 10.72, 8.68], [3.88, 7.49, 8.32], [1.3, 6.88, 8.74], [3.8, 10.14, 8.7], [1.22, 12.18, 11.27], [4.0, 8.9, 11.34], [3.67, 12.48, 11.74], [3.92, 7.25, 14.32], [1.21, 10.47, 14.39], [1.25, 7.89, 14.56], [3.76, 11.09, 14.63], [3.88, 12.1, 17.1], [1.2, 8.84, 17.1], [1.29, 12.67, 17.5], [3.79, 9.42, 17.47], [1.23, 7.11, 19.98], [3.86, 10.35, 19.98], [1.3, 10.94, 20.32], [3.77, 7.69, 20.32], [3.86, 8.63, 22.83], [1.23, 11.88, 22.83], [3.79, 12.46, 23.18], [1.31, 9.22, 23.18], [3.87, 6.92, 25.68], [1.24, 10.16, 25.68], [1.34, 7.47, 26.07], [3.77, 10.71, 26.07], [1.12, 5.69, 11.35]]}, "run_times": ["search for forms and paths on the learned potential PET-MAD (159 atoms): 7,333 s on 16 vCPUs (AMD EPYC).", "r²SCAN relaxations of forms, paths and saddles in the DFT code, 14 runs (159 atoms): 13 to 138 s each on one H100.", "force constants on the learned potential PET-MAD, from which DFT's optimiser starts, 13 runs (159 atoms): 39 to 271 s each on 8 vCPUs (AMD EPYC, Intel Xeon).", "search for forms and paths on the learned potential PET-MAD, 14 runs (95 to 159 atoms): 3 to 1,315 s each on 8 vCPUs (AMD EPYC, Intel Xeon).", "r²SCAN single point, with a search for lower electronic states, in the DFT code, 21 runs (159 atoms): 42 to 53 s each on one H100.", "PBEsol stresses of the perfect crystal, for its lattice, in the DFT code (8 atoms): 54 s on 16 vCPUs (AMD EPYC).", "PBEsol single point, with a search for lower electronic states, in the DFT code, 10 runs (159 atoms): 21 to 27 s each on one H100.", "RPBE stresses of the perfect crystal, for its lattice, in the DFT code (8 atoms): 49 s on 16 vCPUs (AMD EPYC).", "RPBE single point, with a search for lower electronic states, in the DFT code, 11 runs (159 to 160 atoms): 20 to 40 s each on one H100.", "r²SCAN single point, with a search for lower electronic states, in the DFT code (160 atoms): 42 s on one H200.", "PBEsol single point, with a search for lower electronic states, in the DFT code (160 atoms): 29 s on one H200.", "r²SCAN relaxations of forms, paths and saddles in the DFT code, 21 runs (95 atoms): 166 to 1,701 s each on 8 vCPUs (AMD EPYC 9755).", "r²SCAN single point, with a search for lower electronic states, in the DFT code, 8 runs (95 to 96 atoms): 413 to 721 s each on 8 vCPUs (AMD EPYC, AMD EPYC 9755).", "PBEsol single point, with a search for lower electronic states, in the DFT code, 4 runs (95 to 96 atoms): 172 to 311 s each on 8 vCPUs (AMD EPYC, AMD EPYC 9755).", "RPBE single point, with a search for lower electronic states, in the DFT code, 4 runs (95 to 96 atoms): 156 to 252 s each on 8 vCPUs (AMD EPYC, AMD EPYC 9755)."]}